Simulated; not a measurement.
{"material": "AuAl₂ on AlAs(001)", "family": "semiconductors under one contact", "design": {"semiconductor": "AlAs", "face": "(001)", "contact": "AuAl2"}, "name": "AuAl₂ on AlAs(001)", "semiconductor": "AlAs", "semiconductor_face": "(001)", "contact": "AuAl2", "contact_structure": "fluorite type", "contact_space_group": "Fm-3m", "spin": "none, so any magnetic order is left out", "terminating_element": null, "segregated_element": null, "method": "Periodic cells of alternating semiconductor and contact, each with two interfaces and its own orientation of the contact, which takes the strain. The learned potential PET-MAD chose each cell's endings and arrangement. Our DFT code then relaxed all but the semiconductor's middle in r²SCAN (PAW, 480 eV). A barrier joins r²SCAN's Fermi level to the bulk's HSE06 band edges through the electrostatic potential in that middle, with spin–orbit coupling in the valence edge. It and the interface energy are means of the cell's two interfaces. The interface energy is against the bulk semiconductor and the strained contact, whose strain energy is the learned potential's, at the chemical potentials given, which are in the middle of any range that is left free, and against the pure element for any added atoms. That with no reservoir has each cell at the potentials that favour it least, of those that the two crystals allow. A relaxation has settled once its forces are under 0.12 eV/Å and the next step promises under 0.03 eV, or once they are under 0.35 eV/Å and two steps have gained under 0.03 eV.", "check_against_measurements": {"summary": "The calculated electron barriers were compared with 84 published values, for cleanly laid metals and a few silicides on 16 semiconductors, and their difference between two semiconductors under one contact was 0.42 eV off (root mean square), or 0.38 eV without two partly finished cases. Diamond, SiC, GaN and ZnO were then set aside, as their barriers had been 0.6 to 1.2 eV off in separate checks of changing the contact, and on the other eleven it was 0.30 eV off, against 0.58 eV for predicting none, with barriers that were 0.16 eV too low on average, and nearly 0.4 eV on ZnS, ZnTe and CdTe. The difference between two contacts on one III–V crystal was worse than predicting none, and so was that between two nitrides or other such compounds on Si or Ge. On Ge, counting a later comparison, six of the seven contacts that were calculated under 0.35 eV measure 0.49 to 0.60. The ordered alloys, InAs, GaSb, AlSb, AlP, BP, BAs, BeTe, CdSe, the polar faces of CdS, compound contacts on any of these but Si and Ge, hole barriers, interface energies and the effect of changing the face are unchecked.", "properties": {"electron barrier": {"bar": "missed, with an error in a change of 0.42 eV, against a bar of 0.40 and 1.50 for predicting no change, once two partly finished cases are counted", "least_change_taken_as_resolved": "0.45 eV"}}, "failed": {"a barrier's change between two contacts on one III–V crystal": "an error in a change of 0.22 eV, against a bar of 0.40 and 0.17 for predicting no change", "a barrier's change between two nitrides or other such compounds on Si or Ge": "an error in a change of 0.36 eV, against a bar of 0.40 and 0.26 for predicting no change"}}, "notes": ["arsenic's chemical potential is against its layers as r²SCAN relaxed them, which lie much further apart than in grey arsenic", "every interface is clean and at 0 K; the search lets the outer 3 to 4 Å of each crystal mix, which for a reactive metal can take up most or all of the contact, as that may be only 11 Å thick", "the search is short and can miss the lowest arrangement, and the barriers have no image lowering or band bending", "the k-mesh is shifted to leave out the zone's centre, so states at a band's very edge aren't sampled; a negative barrier means that the Fermi level lies in the band, and its size is rough", "VASP supplied the band edges' small steps from the k-mesh to the true extrema, and the spin–orbit shift"], "electron_barrier_eV": 1.09, "hole_barrier_eV": 0.9, "hse06_band_gap_eV": 1.99, "interface_energy_J_per_m2": 1.13, "interface_energy_with_no_reservoir_J_per_m2": 1.27, "values_are": "means over the cells", "cells_without_a_result": 0, "barrier_standard_error_eV": 0.1, "barrier_standard_error_is": "from the difference between a cell's two interfaces", "chemical_potentials_against_the_elements_eV": {"Al": -0.36, "As": -0.89, "Au": -0.73}, "cells": [{"contact_face": "(110)", "contact_strains_percent": [0.2, -5.5], "area_angstrom2": 96.7, "formula": "Al102As52Au28", "electron_barrier_eV": 1.16, "hole_barrier_eV": 0.84, "interface_energy_J_per_m2": 1.1, "rough_electron_barriers_at_the_semiconductors_upper_and_lower_faces_from_the_field_in_its_middle_eV": [0.91, 1.4], "k_mesh": [4, 2, 1], "largest_force_eV_per_angstrom": 0.061, "relaxation_settled": true, "thickest_mixed_layer_angstrom": 0.0, "contact_atoms": 82, "contact_atoms_over_3.6_angstrom_from_the_semiconductors": 66, "structure_from_the_learned_potential": {"lattice_angstrom": [[8.028, 0.0, 0.0], [0.0, 12.041, 0.0], [2.035, 2.976, 39.255]], "species": ["Al", "Al", "Al", "Al", "Au", "Au", "Au", "Au", "Al", "Al", "Al", "Al", "Au", "Au", "Al", "Al", "Al", "Al", "Al", "Al", "Al", "Al", "Au", "Au", "As", "As", "As", "As", "Al", "Al", "Al", "Al", "Al", "Al", "As", "As", "As", "As", "As", "As", "Al", "Al", "Al", "Al", "Al", "Al", "As", "As", "As", "As", "As", "As", "Al", "Al", "Al", "Al", "Al", "Al", "As", "As", "As", "As", "As", "As", "Al", "Al", "Al", "Al", "Al", "Al", "As", "As", "As", "As", "As", "As", "Al", "Al", "Al", "Al", "Al", "Al", "As", "As", "As", "As", "As", "As", "Al", "Al", "Al", "Al", "Al", "Al", "As", "As", "As", "As", "As", "As", "Al", "Al", "Al", "Al", "Al", "Al", "As", "As", "As", "As", "As", "As", "Al", "Al", "Al", "Al", "Al", "Al", "As", "As", "As", "As", "As", "As", "Al", "Al", "Al", "Al", "Al", "Al", "Au", "Au", "Au", "Au", "Au", "Au", "Au", "Au", "Al", "Al", "Al", "Al", "Al", "Al", "Al", "Al", "Al", "Al", "Al", "Al", "Al", "Al", "Al", "Al", "Au", "Au", "Au", "Au", "Al", "Al", "Al", "Al", "Al", "Al", "Al", "Al", "Au", "Au", "Au", "Au", "Al", "Al", "Al", "Al", "Al", "Al", "Al", "Al", "Au", "Au", "Au", "Au"], "cartesian_positions_angstrom": [[1.997, 10.398, -15.383], [1.996, 1.666, -15.354], [6.009, 10.397, -15.383], [6.01, 1.666, -15.354], [4.004, 8.896, -15.213], [4.004, 3.165, -15.147], [8.019, 8.904, -15.201], [8.018, 3.159, -15.132], [1.989, 4.69, -14.973], [6.016, 4.69, -14.974], [6.018, 7.386, -14.955], [1.989, 7.386, -14.954], [2.001, 12.041, -13.478], [6.013, 12.041, -13.479], [4.006, 10.591, -13.319], [4.006, 1.45, -13.279], [8.019, 10.595, -13.305], [8.02, 1.445, -13.265], [4.008, 4.46, -12.746], [4.008, 7.599, -12.786], [8.02, 4.473, -12.718], [8.021, 7.585, -12.756], [6.018, 6.028, -12.689], [1.997, 6.027, -12.686], [4.013, 9.529, -11.187], [4.014, 2.522, -11.158], [8.026, 9.525, -11.178], [8.028, 2.525, -11.149], [5.382, 6.013, -10.134], [2.63, 6.015, -10.136], [6.016, 9.89, -9.84], [2.008, 9.89, -9.841], [6.018, 2.149, -9.82], [2.01, 2.149, -9.821], [6.019, 12.037, -8.592], [2.009, 12.036, -8.592], [6.002, 7.878, -8.504], [6.006, 4.166, -8.493], [2.022, 7.878, -8.504], [2.023, 4.164, -8.492], [8.025, 7.953, -7.119], [8.027, 4.09, -7.11], [8.028, -0.005, -7.126], [4.014, -0.004, -7.124], [4.014, 4.049, -7.068], [4.012, 7.995, -7.076], [4.014, 2.003, -5.693], [4.013, 6.024, -5.628], [4.014, 10.034, -5.691], [8.028, 2.023, -5.718], [8.027, 6.024, -5.629], [8.028, 10.012, -5.716], [6.021, 10.034, -4.257], [6.021, 2.007, -4.257], [6.021, 6.021, -4.257], [2.007, 10.034, -4.257], [2.007, 2.007, -4.257], [2.007, 6.021, -4.257], [6.021, 0.0, -2.838], [6.021, 4.014, -2.838], [6.021, 8.028, -2.838], [2.007, 12.041, -2.838], [2.007, 4.014, -2.838], [2.007, 8.028, -2.838], [0.0, 8.028, -1.419], [0.0, 0.0, -1.419], [0.0, 4.014, -1.419], [4.014, 8.028, -1.419], [4.014, 0.0, -1.419], [4.014, 4.014, -1.419], [0.0, 10.034, 0.0], [0.0, 2.007, 0.0], [0.0, 6.021, 0.0], [4.014, 10.034, 0.0], [4.014, 2.007, 0.0], [4.014, 6.021, 0.0], [2.007, 6.021, 1.419], [2.007, 10.034, 1.419], [2.007, 2.007, 1.419], [6.021, 6.021, 1.419], [6.021, 10.034, 1.419], [6.021, 2.007, 1.419], [2.007, 8.028, 2.838], [2.007, 0.0, 2.838], [2.007, 4.014, 2.838], [6.021, 8.028, 2.838], [6.021, 0.0, 2.838], [6.021, 4.014, 2.838], [4.014, 4.014, 4.257], [4.014, 8.028, 4.257], [4.014, 0.0, 4.257], [8.028, 4.014, 4.257], [8.028, 8.028, 4.257], [8.028, 0.0, 4.257], [4.014, 6.022, 5.707], [4.013, 10.017, 5.67], [4.014, 2.023, 5.67], [8.028, 6.022, 5.707], [8.027, 10.017, 5.67], [8.028, 2.023, 5.67], [2.007, 2.046, 7.078], [6.021, 2.046, 7.078], [6.02, 9.993, 7.077], [2.006, 9.993, 7.077], [2.007, 6.019, 7.142], [6.021, 6.019, 7.142], [6.021, 12.039, 8.401], [2.007, 12.039, 8.402], [6.021, 4.01, 8.593], [2.007, 4.01, 8.593], [2.006, 8.03, 8.592], [6.019, 8.03, 8.592], [8.028, 12.041, 9.773], [4.014, 12.041, 9.773], [0.0, 3.986, 10.027], [4.014, 3.986, 10.028], [-0.002, 8.052, 10.025], [4.012, 8.052, 10.024], [0.003, 1.875, 11.325], [4.017, 1.875, 11.325], [-0.001, 10.159, 11.325], [4.014, 10.159, 11.325], [-0.004, 6.021, 11.478], [4.01, 6.021, 11.479], [2.01, 1.465, 12.723], [6.024, 1.466, 12.722], [6.02, 10.582, 12.72], [2.006, 10.579, 12.72], [6.016, 6.021, 12.926], [2.002, 6.023, 12.926], [2.019, 3.504, 14.147], [6.033, 3.504, 14.145], [2.018, 8.56, 14.16], [6.032, 8.568, 14.168], [6.035, 0.002, 14.94], [2.021, -0.003, 14.94], [6.032, 6.036, 15.49], [2.019, 6.033, 15.492], [4.028, 1.719, 15.191], [0.017, 1.719, 15.191], [4.024, 7.589, 15.484], [0.013, 7.589, 15.484], [4.029, 10.331, 15.219], [0.012, 10.33, 15.219], [4.025, 4.48, 15.458], [0.01, 4.48, 15.459], [6.036, 10.668, 17.384], [6.037, 4.572, 17.635], [2.022, 10.67, 17.384], [2.024, 4.569, 17.637], [2.024, 1.37, 17.374], [2.022, 7.484, 17.653], [6.038, 1.368, 17.373], [6.035, 7.487, 17.651], [0.017, 9.093, 17.586], [0.018, 2.954, 17.541], [4.029, 9.094, 17.586], [4.034, 2.954, 17.541], [4.03, 7.631, 19.778], [4.032, 1.564, 19.699], [0.019, 7.63, 19.777], [0.015, 1.564, 19.7], [0.018, 10.463, 19.765], [0.017, 4.42, 19.721], [4.028, 10.463, 19.766], [4.032, 4.42, 19.721], [6.039, 6.028, 19.77], [6.038, -0.009, 19.621], [2.026, 6.024, 19.773], [2.024, -0.006, 19.622], [2.024, 4.599, 21.907], [2.024, 10.595, 21.834], [6.038, 4.603, 21.904], [6.038, 10.586, 21.826], [6.038, 7.481, 21.93], [6.038, 1.374, 21.83], [2.025, 7.471, 21.938], [2.024, 1.379, 21.832], [4.035, 2.989, 21.921], [4.029, 9.04, 21.996], [0.018, 2.989, 21.921], [0.022, 9.04, 21.995]]}, "structure_relaxed_in_r2scan": {"lattice_angstrom": [[8.028, 0.0, 0.0], [0.0, 12.041, 0.0], [2.032, 2.978, 39.179]], "species": ["Al", "Al", "Al", "Al", "Au", "Au", "Au", "Au", "Al", "Al", "Al", "Al", "Au", "Au", "Al", "Al", "Al", "Al", "Al", "Al", "Al", "Al", "Au", "Au", "As", "As", "As", "As", "Al", "Al", "Al", "Al", "Al", "Al", "As", "As", "As", "As", "As", "As", "Al", "Al", "Al", "Al", "Al", "Al", "As", "As", "As", "As", "As", "As", "Al", "Al", "Al", "Al", "Al", "Al", "As", "As", "As", "As", "As", "As", "Al", "Al", "Al", "Al", "Al", "Al", "As", "As", "As", "As", "As", "As", "Al", "Al", "Al", "Al", "Al", "Al", "As", "As", "As", "As", "As", "As", "Al", "Al", "Al", "Al", "Al", "Al", "As", "As", "As", "As", "As", "As", "Al", "Al", "Al", "Al", "Al", "Al", "As", "As", "As", "As", "As", "As", "Al", "Al", "Al", "Al", "Al", "Al", "As", "As", "As", "As", "As", "As", "Al", "Al", "Al", "Al", "Al", "Al", "Au", "Au", "Au", "Au", "Au", "Au", "Au", "Au", "Al", "Al", "Al", "Al", "Al", "Al", "Al", "Al", "Al", "Al", "Al", "Al", "Al", "Al", "Al", "Al", "Au", "Au", "Au", "Au", "Al", "Al", "Al", "Al", "Al", "Al", "Al", "Al", "Au", "Au", "Au", "Au", "Al", "Al", "Al", "Al", "Al", "Al", "Al", "Al", "Au", "Au", "Au", "Au"], "cartesian_positions_angstrom": [[1.999, 10.401, -15.348], [1.999, 1.673, -15.31], [6.016, 10.401, -15.348], [6.014, 1.672, -15.31], [4.007, 8.907, -15.209], [4.007, 3.173, -15.141], [8.021, 8.907, -15.206], [8.021, 3.174, -15.137], [1.999, 4.689, -15.014], [6.016, 4.689, -15.014], [6.016, 7.395, -15.006], [1.999, 7.395, -15.006], [1.999, 12.04, -13.45], [6.016, 12.039, -13.449], [4.007, 10.57, -13.297], [4.007, 1.471, -13.28], [8.021, 10.563, -13.289], [8.021, 1.478, -13.27], [4.008, 4.412, -12.76], [4.008, 7.651, -12.808], [8.022, 4.433, -12.774], [8.022, 7.63, -12.819], [6.004, 6.033, -12.73], [2.013, 6.033, -12.729], [4.012, 9.518, -11.167], [4.012, 2.513, -11.15], [8.026, 9.496, -11.166], [8.025, 2.537, -11.146], [5.356, 6.018, -10.116], [2.668, 6.018, -10.115], [6.019, 9.889, -9.84], [2.006, 9.889, -9.84], [6.018, 2.145, -9.821], [2.006, 2.146, -9.821], [6.022, 12.035, -8.597], [2.004, 12.035, -8.597], [6.011, 7.878, -8.496], [6.009, 4.164, -8.491], [2.014, 7.878, -8.496], [2.017, 4.164, -8.491], [8.027, 7.957, -7.109], [8.027, 4.084, -7.107], [8.027, -0.002, -7.128], [4.013, -0.003, -7.135], [4.013, 4.042, -7.074], [4.013, 7.997, -7.079], [4.013, 1.999, -5.69], [4.014, 6.021, -5.63], [4.013, 10.039, -5.691], [8.027, 2.023, -5.71], [8.027, 6.021, -5.626], [8.027, 10.016, -5.71], [6.021, 10.034, -4.257], [6.021, 2.007, -4.257], [6.021, 6.021, -4.257], [2.007, 10.034, -4.257], [2.007, 2.007, -4.257], [2.007, 6.021, -4.257], [6.021, 0.0, -2.838], [6.021, 4.014, -2.838], [6.021, 8.028, -2.838], [2.007, 12.041, -2.838], [2.007, 4.014, -2.838], [2.007, 8.028, -2.838], [0.0, 8.028, -1.419], [0.0, 0.0, -1.419], [0.0, 4.014, -1.419], [4.014, 8.028, -1.419], [4.014, 0.0, -1.419], [4.014, 4.014, -1.419], [0.0, 10.034, 0.0], [0.0, 2.007, 0.0], [0.0, 6.021, 0.0], [4.014, 10.034, 0.0], [4.014, 2.007, 0.0], [4.014, 6.021, 0.0], [2.007, 6.021, 1.419], [2.007, 10.034, 1.419], [2.007, 2.007, 1.419], [6.021, 6.021, 1.419], [6.021, 10.034, 1.419], [6.021, 2.007, 1.419], [2.007, 8.028, 2.838], [2.007, 0.0, 2.838], [2.007, 4.014, 2.838], [6.021, 8.028, 2.838], [6.021, 0.0, 2.838], [6.021, 4.014, 2.838], [4.014, 4.014, 4.257], [4.014, 8.028, 4.257], [4.014, 0.0, 4.257], [8.028, 4.014, 4.257], [8.028, 8.028, 4.257], [8.028, 0.0, 4.257], [4.015, 6.021, 5.714], [4.015, 10.018, 5.675], [4.015, 2.023, 5.676], [8.028, 6.021, 5.714], [8.028, 10.018, 5.675], [8.028, 2.023, 5.676], [2.008, 2.042, 7.089], [6.022, 2.042, 7.09], [6.022, 9.998, 7.089], [2.008, 9.998, 7.088], [2.008, 6.02, 7.155], [6.022, 6.02, 7.156], [6.023, 12.04, 8.422], [2.009, 12.04, 8.421], [6.023, 4.009, 8.602], [2.009, 4.009, 8.601], [2.009, 8.031, 8.6], [6.022, 8.032, 8.602], [8.031, 12.039, 9.807], [4.015, 12.039, 9.807], [0.003, 3.986, 10.044], [4.016, 3.986, 10.044], [0.003, 8.055, 10.044], [4.015, 8.055, 10.044], [0.006, 1.886, 11.353], [4.017, 1.886, 11.353], [0.004, 10.153, 11.359], [4.017, 10.153, 11.359], [0.004, 6.02, 11.499], [4.015, 6.02, 11.499], [2.013, 1.421, 12.748], [6.026, 1.421, 12.744], [6.024, 10.63, 12.749], [2.011, 10.63, 12.749], [6.023, 6.026, 12.946], [2.009, 6.016, 12.95], [2.019, 3.483, 14.136], [6.033, 3.481, 14.134], [2.018, 8.575, 14.146], [6.032, 8.572, 14.142], [6.032, 0.006, 15.027], [2.018, -0.002, 15.031], [6.033, 6.028, 15.501], [2.02, 6.031, 15.508], [4.023, 1.749, 15.198], [0.014, 1.749, 15.198], [4.028, 7.574, 15.457], [0.011, 7.574, 15.457], [4.029, 10.308, 15.212], [0.008, 10.307, 15.212], [4.027, 4.48, 15.446], [0.013, 4.48, 15.446], [6.035, 10.674, 17.418], [6.035, 4.562, 17.621], [2.022, 10.671, 17.42], [2.021, 4.564, 17.626], [2.021, 1.374, 17.415], [2.022, 7.489, 17.637], [6.035, 1.377, 17.41], [6.035, 7.484, 17.632], [0.014, 9.088, 17.528], [0.016, 2.962, 17.513], [4.03, 9.088, 17.527], [4.027, 2.962, 17.513], [4.033, 7.598, 19.711], [4.029, 1.572, 19.676], [0.012, 7.598, 19.712], [0.018, 1.572, 19.676], [0.013, 10.484, 19.697], [0.016, 4.434, 19.7], [4.034, 10.483, 19.697], [4.029, 4.434, 19.701], [6.036, 6.018, 19.73], [6.037, 0.008, 19.626], [2.022, 6.024, 19.738], [2.023, 0.001, 19.634], [2.024, 4.612, 21.859], [2.024, 10.585, 21.801], [6.038, 4.613, 21.858], [6.037, 10.596, 21.791], [6.038, 7.453, 21.869], [6.038, 1.394, 21.798], [2.024, 7.466, 21.881], [2.024, 1.393, 21.799], [4.03, 3.004, 21.875], [4.035, 9.027, 21.884], [0.018, 3.004, 21.874], [0.012, 9.028, 21.884]]}}, {"contact_face": "(100)", "contact_strains_percent": [5.6, 5.6], "area_angstrom2": 80.6, "formula": "Al74As45Au16", "electron_barrier_eV": 1.2, "hole_barrier_eV": 0.79, "interface_energy_J_per_m2": 1.11, "k_mesh": [4, 4, 1], "largest_force_eV_per_angstrom": 0.065, "relaxation_settled": true, "thickest_mixed_layer_angstrom": 0.0, "contact_atoms": 50, "contact_atoms_over_3.6_angstrom_from_the_semiconductors": 33, "structure_from_the_learned_potential": {"lattice_angstrom": [[4.014, 8.028, 0.0], [-8.028, 4.014, 0.0], [-2.99, -3.014, 36.338]], "species": ["Al", "Al", "Al", "Al", "Al", "Al", "Al", "Al", "Au", "Au", "Au", "Au", "Al", "Al", "Al", "Al", "Al", "As", "As", "As", "As", "As", "Al", "Al", "Al", "Al", "Al", "As", "As", "As", "As", "As", "Al", "Al", "Al", "Al", "Al", "As", "As", "As", "As", "As", "Al", "Al", "Al", "Al", "Al", "As", "As", "As", "As", "As", "Al", "Al", "Al", "Al", "Al", "As", "As", "As", "As", "As", "Al", "Al", "Al", "Al", "Al", "As", "As", "As", "As", "As", "Al", "Al", "Al", "Al", "Al", "As", "As", "As", "As", "As", "Al", "Al", "Al", "Al", "Al", "As", "As", "As", "As", "As", "Al", "Al", "Al", "Al", "Al", "As", "As", "As", "As", "As", "Al", "Al", "Al", "Al", "Al", "Au", "Au", "Au", "Au", "Al", "Al", "Al", "Al", "Al", "Al", "Al", "Al", "Au", "Au", "Au", "Au", "Al", "Al", "Al", "Al", "Al", "Al", "Al", "Al", "Au", "Au", "Au", "Au"], "cartesian_positions_angstrom": [[3.507, 7.92, -15.471], [0.498, 4.126, -15.453], [-6.014, 5.501, -15.334], [-2.031, 2.535, -15.33], [-3.341, 6.426, -15.28], [-0.677, 9.639, -15.303], [-3.678, 9.291, -15.278], [-0.351, 6.774, -15.267], [-6.281, 3.273, -14.28], [-1.75, 4.76, -14.27], [1.38, 8.371, -14.222], [-5.395, 7.69, -14.218], [-4.018, 4.012, -13.046], [3.669, 8.038, -12.777], [0.341, 4.002, -12.767], [-3.354, 8.057, -12.622], [-0.674, 7.992, -12.629], [-4.031, 5.964, -11.428], [-3.998, 2.057, -11.435], [-0.0, 2.004, -11.384], [-4.02, 10.082, -11.335], [0.004, 5.974, -11.336], [-6.004, 6.004, -9.962], [-2.039, 5.94, -9.954], [-2.025, 2.022, -9.965], [-1.975, 10.115, -9.958], [2.004, 6.02, -9.906], [-2.009, 8.028, -8.601], [-6.022, 8.009, -8.527], [2.008, 8.046, -8.527], [-2.018, 3.984, -8.489], [-6.01, 4.041, -8.489], [-0.022, 8.027, -7.13], [-3.994, 8.029, -7.128], [0.005, 4.008, -7.093], [4.008, 8.033, -7.093], [-4.014, 4.013, -7.067], [-0.006, 10.018, -5.675], [-4.008, 6.034, -5.676], [-4.013, 10.029, -5.686], [-0.0, 2.006, -5.668], [-0.001, 6.026, -5.687], [2.007, 6.021, -4.257], [-2.007, 2.007, -4.257], [-2.007, 6.021, -4.257], [-2.007, 10.034, -4.257], [-6.021, 6.021, -4.257], [2.007, 8.028, -2.838], [-2.007, 4.014, -2.838], [-2.007, 8.028, -2.838], [-6.021, 4.014, -2.838], [2.007, 4.014, -2.838], [-4.014, 8.028, -1.419], [4.014, 8.028, -1.419], [0.0, 4.014, -1.419], [0.0, 8.028, -1.419], [-4.014, 4.014, -1.419], [-4.014, 10.034, 0.0], [0.0, 2.007, 0.0], [0.0, 6.021, 0.0], [-4.014, 2.007, 0.0], [-4.014, 6.021, 0.0], [-2.007, 6.021, 1.419], [-2.007, 10.034, 1.419], [-6.021, 6.021, 1.419], [2.007, 6.021, 1.419], [-2.007, 2.007, 1.419], [-2.007, 8.028, 2.838], [-6.021, 4.014, 2.838], [2.007, 4.014, 2.838], [2.007, 8.028, 2.838], [-2.007, 4.014, 2.838], [0.0, 4.014, 4.257], [0.0, 8.028, 4.257], [-4.014, 4.014, 4.257], [-4.014, 8.028, 4.257], [0.0, 0.0, 4.257], [0.016, 6.015, 5.676], [-4.014, 2.006, 5.668], [-4.027, 6.026, 5.676], [-4.02, 10.033, 5.688], [0.006, 2.007, 5.688], [-2.005, 6.021, 7.068], [-2.001, 10.041, 7.093], [-2.013, 2.002, 7.093], [2.008, 6.001, 7.131], [-6.02, 6.04, 7.129], [-2.032, 4.024, 8.489], [-1.98, 8.018, 8.489], [-6.0, 4.012, 8.529], [1.988, 8.03, 8.529], [-6.018, 8.026, 8.603], [-4.013, 12.043, 9.908], [-3.993, 4.034, 9.962], [-3.931, 8.001, 9.959], [-0.019, 8.009, 9.963], [-0.079, 4.043, 9.957], [-0.046, 2.001, 11.342], [-3.968, 10.043, 11.346], [-0.002, 10.034, 11.383], [-3.965, 6.008, 11.43], [-0.054, 6.032, 11.43], [-6.053, 6.685, 12.638], [2.035, 5.361, 12.633], [-2.024, 1.651, 12.769], [-1.992, 10.414, 12.771], [-2.011, 6.022, 13.037], [1.678, 7.403, 14.253], [-5.685, 4.65, 14.255], [-2.752, 8.299, 14.243], [-1.256, 3.759, 14.256], [-4.751, 9.682, 15.266], [0.757, 2.375, 15.282], [-4.391, 6.703, 15.304], [0.401, 5.345, 15.294], [-3.477, 4.046, 15.341], [-0.541, 8.001, 15.329], [-1.892, 1.524, 15.454], [-2.097, 10.527, 15.461], [-8.003, 4.014, 16.592], [-4.002, 2.005, 16.882], [-6.007, 8.034, 16.871], [-2.018, 6.026, 16.642], [-7.053, 5.997, 18.17], [-2.925, 4.034, 18.196], [-4.955, 10.056, 18.143], [-1.074, 8.013, 18.168], [-1.899, 1.003, 18.172], [-6.061, 3.017, 18.218], [-0.071, 4.99, 18.12], [-3.968, 7.048, 18.173], [-3.006, 9.042, 19.708], [1.009, 7.022, 19.455], [-5.0, 5.02, 19.477], [-0.984, 3.003, 19.732]]}, "structure_relaxed_in_r2scan": {"lattice_angstrom": [[4.014, 8.028, 0.0], [-8.028, 4.014, 0.0], [-2.99, -3.041, 36.367]], "species": ["Al", "Al", "Al", "Al", "Al", "Al", "Al", "Al", "Au", "Au", "Au", "Au", "Al", "Al", "Al", "Al", "Al", "As", "As", "As", "As", "As", "Al", "Al", "Al", "Al", "Al", "As", "As", "As", "As", "As", "Al", "Al", "Al", "Al", "Al", "As", "As", "As", "As", "As", "Al", "Al", "Al", "Al", "Al", "As", "As", "As", "As", "As", "Al", "Al", "Al", "Al", "Al", "As", "As", "As", "As", "As", "Al", "Al", "Al", "Al", "Al", "As", "As", "As", "As", "As", "Al", "Al", "Al", "Al", "Al", "As", "As", "As", "As", "As", "Al", "Al", "Al", "Al", "Al", "As", "As", "As", "As", "As", "Al", "Al", "Al", "Al", "Al", "As", "As", "As", "As", "As", "Al", "Al", "Al", "Al", "Al", "Au", "Au", "Au", "Au", "Al", "Al", "Al", "Al", "Al", "Al", "Al", "Al", "Au", "Au", "Au", "Au", "Al", "Al", "Al", "Al", "Al", "Al", "Al", "Al", "Au", "Au", "Au", "Au"], "cartesian_positions_angstrom": [[3.448, 7.93, -15.443], [0.533, 4.147, -15.439], [-5.995, 5.474, -15.365], [-2.09, 2.597, -15.336], [-3.313, 6.437, -15.264], [-0.707, 9.666, -15.267], [-3.693, 9.3, -15.303], [-0.328, 6.806, -15.257], [-6.318, 3.296, -14.25], [-1.724, 4.774, -14.238], [1.362, 8.45, -14.15], [-5.388, 7.658, -14.185], [-4.038, 3.993, -13.04], [3.676, 8.047, -12.765], [0.329, 3.992, -12.762], [-3.327, 8.058, -12.606], [-0.685, 7.966, -12.592], [-4.028, 5.949, -11.429], [-3.974, 2.052, -11.424], [0.002, 2.002, -11.37], [-4.027, 10.075, -11.336], [0.011, 5.962, -11.317], [-5.998, 5.995, -9.961], [-2.038, 5.928, -9.95], [-2.017, 2.019, -9.95], [-1.974, 10.105, -9.964], [2.011, 6.016, -9.896], [-2.006, 8.021, -8.6], [-6.016, 8.0, -8.523], [2.01, 8.042, -8.518], [-2.014, 3.979, -8.477], [-6.009, 4.032, -8.49], [-0.019, 8.026, -7.128], [-3.992, 8.022, -7.127], [0.01, 4.006, -7.091], [4.012, 8.027, -7.092], [-4.014, 4.008, -7.067], [-0.006, 10.017, -5.675], [-4.008, 6.029, -5.677], [-4.013, 10.023, -5.687], [0.001, 2.003, -5.671], [-0.0, 6.026, -5.688], [2.007, 6.021, -4.257], [-2.007, 2.007, -4.257], [-2.007, 6.021, -4.257], [-2.007, 10.034, -4.257], [-6.021, 6.021, -4.257], [2.007, 8.028, -2.838], [-2.007, 4.014, -2.838], [-2.007, 8.028, -2.838], [-6.021, 4.014, -2.838], [2.007, 4.014, -2.838], [-4.014, 8.028, -1.419], [4.014, 8.028, -1.419], [0.0, 4.014, -1.419], [0.0, 8.028, -1.419], [-4.014, 4.014, -1.419], [-4.014, 10.034, 0.0], [0.0, 2.007, 0.0], [0.0, 6.021, 0.0], [-4.014, 2.007, 0.0], [-4.014, 6.021, 0.0], [-2.007, 6.021, 1.419], [-2.007, 10.034, 1.419], [-6.021, 6.021, 1.419], [2.007, 6.021, 1.419], [-2.007, 2.007, 1.419], [-2.007, 8.028, 2.838], [-6.021, 4.014, 2.838], [2.007, 4.014, 2.838], [2.007, 8.028, 2.838], [-2.007, 4.014, 2.838], [0.0, 4.014, 4.257], [0.0, 8.028, 4.257], [-4.014, 4.014, 4.257], [-4.014, 8.028, 4.257], [0.0, 0.0, 4.257], [0.014, 6.015, 5.677], [-4.016, 2.006, 5.67], [-4.028, 6.026, 5.676], [-4.023, 10.034, 5.687], [0.008, 2.008, 5.688], [-2.008, 6.022, 7.066], [-2.005, 10.041, 7.092], [-2.012, 1.998, 7.089], [2.006, 5.999, 7.129], [-6.019, 6.041, 7.129], [-2.035, 4.022, 8.478], [-1.985, 8.019, 8.484], [-6.001, 4.015, 8.523], [1.986, 8.025, 8.522], [-6.022, 8.026, 8.603], [-4.014, 12.043, 9.9], [-3.994, 4.031, 9.952], [-3.933, 7.996, 9.963], [-0.021, 8.009, 9.951], [-0.088, 4.041, 9.953], [-0.052, 1.997, 11.332], [-3.964, 10.05, 11.336], [0.003, 10.033, 11.362], [-3.958, 5.99, 11.428], [-0.063, 6.04, 11.419], [-6.063, 6.715, 12.598], [2.041, 5.342, 12.595], [-2.033, 1.661, 12.759], [-1.975, 10.375, 12.758], [-2.003, 6.052, 13.038], [1.648, 7.382, 14.193], [-5.639, 4.663, 14.17], [-2.742, 8.326, 14.233], [-1.27, 3.73, 14.234], [-4.757, 9.69, 15.28], [0.769, 2.35, 15.274], [-4.399, 6.737, 15.281], [0.395, 5.317, 15.27], [-3.45, 4.078, 15.356], [-0.562, 7.98, 15.331], [-1.876, 1.47, 15.426], [-2.097, 10.578, 15.432], [-8.028, 3.99, 16.667], [-3.979, 2.014, 16.872], [-6.032, 8.019, 16.898], [-2.016, 6.048, 16.754], [-7.031, 5.954, 18.174], [-2.907, 4.029, 18.225], [-5.015, 10.045, 18.152], [-1.053, 8.055, 18.181], [-1.927, 0.987, 18.189], [-6.045, 3.048, 18.186], [-0.071, 4.979, 18.164], [-3.99, 7.063, 18.191], [-3.008, 9.074, 19.595], [0.975, 7.022, 19.5], [-4.977, 5.012, 19.485], [-0.966, 2.97, 19.683]]}}, {"contact_face": "(100)", "contact_strains_percent": [-5.5, -5.5], "area_angstrom2": 64.4, "formula": "Al66As36Au16", "electron_barrier_eV": 0.95, "hole_barrier_eV": 1.04, "interface_energy_J_per_m2": 1.02, "rough_electron_barriers_at_the_semiconductors_upper_and_lower_faces_from_the_field_in_its_middle_eV": [1.28, 0.62], "k_mesh": [4, 4, 1], "largest_force_eV_per_angstrom": 0.049, "relaxation_settled": true, "thickest_mixed_layer_angstrom": 0.0, "contact_atoms": 49, "contact_atoms_over_3.6_angstrom_from_the_semiconductors": 38, "structure_from_the_learned_potential": {"lattice_angstrom": [[8.028, 0.0, 0.0], [0.0, 8.028, 0.0], [-2.027, 2.027, 38.801]], "species": ["Al", "Al", "Al", "Al", "Al", "Al", "Al", "Al", "Au", "Au", "Au", "Au", "Al", "Al", "Al", "Al", "Al", "As", "As", "As", "As", "Al", "Al", "Al", "Al", "As", "As", "As", "As", "Al", "Al", "Al", "Al", "As", "As", "As", "As", "Al", "Al", "Al", "Al", "As", "As", "As", "As", "Al", "Al", "Al", "Al", "As", "As", "As", "As", "Al", "Al", "Al", "Al", "As", "As", "As", "As", "Al", "Al", "Al", "Al", "As", "As", "As", "As", "Al", "Al", "Al", "Al", "As", "As", "As", "As", "Al", "Al", "Al", "Al", "As", "As", "As", "As", "Al", "Al", "Al", "Al", "Au", "Au", "Au", "Au", "Al", "Al", "Al", "Al", "Al", "Al", "Al", "Al", "Au", "Au", "Au", "Au", "Al", "Al", "Al", "Al", "Al", "Al", "Al", "Al", "Al", "Au", "Au", "Au", "Au"], "cartesian_positions_angstrom": [[6.056, 2.002, -16.283], [1.981, 2.005, -16.204], [4.0, 0.03, -16.064], [8.043, 0.03, -16.151], [6.047, 6.016, -15.964], [4.003, 3.972, -16.065], [0.017, 3.972, -16.151], [1.987, 6.017, -16.003], [6.043, 3.874, -14.549], [6.041, 8.159, -14.548], [1.989, 3.982, -14.457], [1.984, 8.057, -14.456], [1.987, 2.006, -12.982], [4.128, 4.083, -12.944], [7.918, 4.094, -12.911], [4.125, 7.949, -12.945], [7.912, 7.95, -12.908], [8.027, 6.02, -11.38], [4.016, 6.017, -11.407], [4.012, 1.999, -11.408], [8.015, 2.007, -11.38], [2.014, 6.018, -9.99], [6.014, 6.022, -9.989], [2.005, 2.005, -9.884], [6.008, 2.01, -9.906], [2.01, 8.002, -8.528], [2.01, 4.034, -8.529], [6.015, 8.011, -8.536], [6.015, 4.033, -8.534], [0.001, -0.002, -7.1], [4.011, -0.001, -7.093], [8.03, 4.014, -7.1], [4.01, 4.014, -7.093], [4.017, 6.02, -5.685], [4.014, 2.006, -5.686], [8.024, 6.019, -5.689], [8.028, 2.006, -5.691], [6.021, 2.007, -4.257], [6.021, 6.021, -4.257], [2.007, 2.007, -4.257], [2.007, 6.021, -4.257], [6.021, 4.014, -2.838], [6.021, 0.0, -2.838], [2.007, 4.014, -2.838], [2.007, 0.0, -2.838], [0.0, 0.0, -1.419], [0.0, 4.014, -1.419], [4.014, 0.0, -1.419], [4.014, 4.014, -1.419], [0.0, 2.007, 0.0], [0.0, 6.021, 0.0], [4.014, 2.007, 0.0], [4.014, 6.021, 0.0], [2.007, 6.021, 1.419], [2.007, 2.007, 1.419], [6.021, 6.021, 1.419], [6.021, 2.007, 1.419], [2.007, 0.0, 2.838], [2.007, 4.014, 2.838], [6.021, 0.0, 2.838], [6.021, 4.014, 2.838], [4.014, 4.014, 4.257], [4.014, 0.0, 4.257], [8.028, 4.014, 4.257], [8.028, 0.0, 4.257], [4.011, 6.023, 5.678], [4.011, 2.004, 5.678], [8.031, 6.023, 5.678], [8.031, 2.004, 5.678], [2.007, 2.003, 7.109], [2.007, 6.025, 7.109], [6.021, 2.004, 7.096], [6.021, 6.025, 7.097], [2.007, 8.028, 8.545], [6.022, 8.028, 8.526], [2.006, 4.013, 8.524], [6.022, 4.014, 8.504], [-0.009, 8.028, 9.969], [4.024, 0.0, 9.966], [4.024, 4.014, 9.936], [-0.01, 4.014, 9.94], [-0.024, 2.017, 11.376], [4.04, 6.009, 11.371], [-0.025, 6.011, 11.375], [4.04, 2.017, 11.373], [6.021, 2.082, 12.877], [6.02, 5.963, 12.876], [2.009, 2.116, 12.769], [2.009, 5.929, 12.768], [6.006, 4.022, 14.57], [2.003, 4.022, 14.428], [5.998, 0.008, 14.395], [2.021, 0.007, 14.246], [4.016, 0.011, 15.867], [2.001, 2.021, 15.869], [2.0, 6.022, 15.87], [8.009, 0.01, 15.82], [6.003, 1.984, 16.106], [6.003, 6.058, 16.106], [8.034, 4.024, 16.123], [3.983, 4.025, 16.138], [8.069, 6.117, 17.716], [8.07, 1.933, 17.714], [3.942, 6.104, 17.741], [3.943, 1.949, 17.741], [1.989, 0.012, 17.663], [8.009, 0.013, 19.561], [8.033, 4.025, 19.247], [4.001, 0.014, 19.56], [3.978, 4.026, 19.313], [1.984, 6.041, 19.525], [1.986, 2.01, 19.525], [6.011, 6.073, 19.318], [6.012, 1.978, 19.317], [6.038, 4.025, 20.879], [6.005, 0.013, 21.082], [1.959, 4.026, 21.008], [1.996, 0.013, 21.192]]}, "structure_relaxed_in_r2scan": {"lattice_angstrom": [[8.028, 0.0, 0.0], [0.0, 8.028, 0.0], [-2.037, 2.021, 38.809]], "species": ["Al", "Al", "Al", "Al", "Al", "Al", "Al", "Al", "Au", "Au", "Au", "Au", "Al", "Al", "Al", "Al", "Al", "As", "As", "As", "As", "Al", "Al", "Al", "Al", "As", "As", "As", "As", "Al", "Al", "Al", "Al", "As", "As", "As", "As", "Al", "Al", "Al", "Al", "As", "As", "As", "As", "Al", "Al", "Al", "Al", "As", "As", "As", "As", "Al", "Al", "Al", "Al", "As", "As", "As", "As", "Al", "Al", "Al", "Al", "As", "As", "As", "As", "Al", "Al", "Al", "Al", "As", "As", "As", "As", "Al", "Al", "Al", "Al", "As", "As", "As", "As", "Al", "Al", "Al", "Al", "Au", "Au", "Au", "Au", "Al", "Al", "Al", "Al", "Al", "Al", "Al", "Al", "Au", "Au", "Au", "Au", "Al", "Al", "Al", "Al", "Al", "Al", "Al", "Al", "Al", "Au", "Au", "Au", "Au"], "cartesian_positions_angstrom": [[6.056, 2.004, -16.256], [1.971, 2.004, -16.265], [4.009, 0.03, -16.142], [8.036, 0.032, -16.249], [6.062, 6.018, -16.031], [4.008, 3.977, -16.143], [0.008, 3.975, -16.249], [1.977, 6.018, -16.038], [6.05, 3.918, -14.599], [6.05, 8.118, -14.599], [1.978, 3.948, -14.519], [1.978, 8.088, -14.519], [1.99, 2.005, -12.979], [4.145, 4.081, -12.947], [7.901, 4.085, -12.903], [4.146, 7.956, -12.947], [7.901, 7.956, -12.903], [8.03, 6.02, -11.379], [4.009, 6.019, -11.412], [4.021, 2.005, -11.404], [8.017, 2.007, -11.365], [2.015, 6.02, -9.989], [6.011, 6.02, -9.99], [2.011, 2.006, -9.866], [6.01, 2.007, -9.877], [2.011, 7.999, -8.518], [2.011, 4.041, -8.518], [6.015, 8.006, -8.524], [6.015, 4.035, -8.524], [0.001, -0.002, -7.099], [4.011, -0.002, -7.092], [8.029, 4.015, -7.099], [4.011, 4.015, -7.092], [4.016, 6.02, -5.678], [4.014, 2.007, -5.682], [8.025, 6.02, -5.683], [8.027, 2.006, -5.686], [6.021, 2.007, -4.257], [6.021, 6.021, -4.257], [2.007, 2.007, -4.257], [2.007, 6.021, -4.257], [6.021, 4.014, -2.838], [6.021, 0.0, -2.838], [2.007, 4.014, -2.838], [2.007, 0.0, -2.838], [0.0, 0.0, -1.419], [0.0, 4.014, -1.419], [4.014, 0.0, -1.419], [4.014, 4.014, -1.419], [0.0, 2.007, 0.0], [0.0, 6.021, 0.0], [4.014, 2.007, 0.0], [4.014, 6.021, 0.0], [2.007, 6.021, 1.419], [2.007, 2.007, 1.419], [6.021, 6.021, 1.419], [6.021, 2.007, 1.419], [2.007, 0.0, 2.838], [2.007, 4.014, 2.838], [6.021, 0.0, 2.838], [6.021, 4.014, 2.838], [4.014, 4.014, 4.257], [4.014, 0.0, 4.257], [8.028, 4.014, 4.257], [8.028, 0.0, 4.257], [4.013, 6.022, 5.678], [4.013, 2.006, 5.678], [8.031, 6.022, 5.678], [8.031, 2.006, 5.678], [2.008, 2.004, 7.113], [2.008, 6.027, 7.113], [6.022, 2.006, 7.104], [6.022, 6.024, 7.104], [2.008, 8.03, 8.546], [6.025, 8.03, 8.527], [2.01, 4.016, 8.527], [6.024, 4.016, 8.522], [-0.007, 8.031, 9.973], [4.027, 0.004, 9.969], [4.019, 4.017, 9.956], [0.001, 4.017, 9.955], [-0.021, 2.016, 11.389], [4.047, 6.022, 11.386], [-0.021, 6.02, 11.388], [4.048, 2.013, 11.387], [6.03, 2.112, 12.879], [6.029, 5.932, 12.878], [2.013, 2.11, 12.765], [2.013, 5.934, 12.765], [5.976, 4.022, 14.606], [2.042, 4.022, 14.435], [5.99, 0.008, 14.401], [2.032, 0.008, 14.265], [4.017, 0.01, 15.852], [2.003, 2.034, 15.895], [2.003, 6.011, 15.896], [8.013, 0.009, 15.774], [5.99, 1.98, 16.15], [5.99, 6.065, 16.15], [8.045, 4.024, 16.071], [3.971, 4.024, 16.163], [8.073, 6.117, 17.68], [8.073, 1.932, 17.68], [3.926, 6.123, 17.731], [3.926, 1.926, 17.73], [1.982, 0.01, 17.659], [7.998, 0.011, 19.528], [8.036, 4.024, 19.244], [3.994, 0.011, 19.58], [3.958, 4.024, 19.29], [1.98, 6.042, 19.525], [1.98, 2.008, 19.524], [6.005, 6.074, 19.297], [6.005, 1.976, 19.297], [6.012, 4.025, 20.864], [6.017, 0.011, 21.054], [1.962, 4.025, 21.003], [1.963, 0.011, 21.178]]}}, {"contact_face": "(110)", "contact_strains_percent": [0.2, -5.5], "area_angstrom2": 96.7, "formula": "Al102As48Au24", "electron_barrier_eV": 1.05, "hole_barrier_eV": 0.95, "interface_energy_J_per_m2": 1.28, "k_mesh": [6, 2, 1], "largest_force_eV_per_angstrom": 0.041, "relaxation_settled": true, "thickest_mixed_layer_angstrom": 0.0, "contact_atoms": 77, "contact_atoms_over_3.6_angstrom_from_the_semiconductors": 56, "structure_from_the_learned_potential": {"lattice_angstrom": [[4.014, 4.014, 0.0], [-12.041, 12.041, 0.0], [-4.411, 4.927, 38.016]], "species": ["Al", "Al", "Al", "Al", "Au", "Au", "Al", "Al", "Au", "Au", "Al", "Al", "Al", "Al", "Al", "Al", "Au", "Au", "Au", "Al", "Al", "Al", "Al", "Au", "Al", "Al", "Al", "Al", "Al", "Al", "As", "As", "As", "As", "As", "As", "Al", "Al", "Al", "Al", "Al", "Al", "As", "As", "As", "As", "As", "As", "Al", "Al", "Al", "Al", "Al", "Al", "As", "As", "As", "As", "As", "As", "Al", "Al", "Al", "Al", "Al", "Al", "As", "As", "As", "As", "As", "As", "Al", "Al", "Al", "Al", "Al", "Al", "As", "As", "As", "As", "As", "As", "Al", "Al", "Al", "Al", "Al", "Al", "As", "As", "As", "As", "As", "As", "Al", "Al", "Al", "Al", "Al", "Al", "As", "As", "As", "As", "As", "As", "Al", "Al", "Al", "Al", "Al", "Al", "As", "As", "As", "As", "As", "As", "Al", "Al", "Al", "Al", "Al", "Al", "Au", "Au", "Al", "Al", "Au", "Al", "Al", "Au", "Al", "Al", "Al", "Al", "Al", "Al", "Al", "Al", "Al", "Al", "Al", "Al", "Au", "Au", "Au", "Au", "Al", "Al", "Al", "Al", "Al", "Al", "Al", "Al", "Au", "Au", "Au", "Au", "Al", "Al", "Al", "Al", "Al", "Al", "Al", "Al", "Au", "Au", "Au", "Au"], "cartesian_positions_angstrom": [[-6.078, 9.948, -14.442], [-1.94, 2.06, -14.431], [0.079, 4.103, -14.304], [-4.097, 11.927, -14.313], [-2.469, 4.558, -14.34], [-5.564, 7.446, -14.365], [-3.024, 7.059, -14.265], [-1.0, 8.961, -14.263], [0.552, 1.53, -14.308], [-8.567, 10.489, -14.288], [-7.09, 15.052, -14.125], [-8.958, 13.023, -14.126], [-5.562, 13.308, -12.305], [1.546, 2.72, -12.312], [-1.335, 5.543, -12.257], [-2.684, 10.48, -12.272], [1.181, 5.252, -12.172], [-5.198, 10.776, -12.176], [-2.011, 8.012, -11.966], [-3.435, 3.775, -12.03], [-4.606, 8.237, -12.042], [-0.262, 0.636, -11.941], [-7.772, 11.387, -11.924], [-8.027, 14.042, -11.775], [-5.325, 6.019, -10.014], [-2.707, 6.025, -10.003], [2.034, 5.927, -9.937], [-6.185, 14.147, -9.938], [-6.07, 10.125, -9.942], [-9.863, 13.945, -9.939], [-1.979, 3.999, -8.611], [-6.045, 8.043, -8.614], [-2.012, 8.033, -8.597], [-6.033, 12.113, -8.497], [2.022, 3.939, -8.496], [-10.034, 12.041, -8.439], [-0.0, 7.981, -7.156], [-4.017, 8.075, -7.154], [-0.02, 4.006, -7.108], [-8.007, 8.032, -7.109], [3.993, 4.02, -7.045], [-8.005, 12.034, -7.046], [-8.021, 10.021, -5.67], [-8.028, 14.047, -5.66], [-4.014, 6.02, -5.744], [-4.014, 10.045, -5.688], [-0.006, 2.018, -5.67], [0.0, 6.009, -5.69], [-6.021, 6.021, -4.257], [-6.021, 10.034, -4.257], [-2.007, 2.007, -4.257], [-2.007, 6.021, -4.257], [-10.034, 10.034, -4.257], [2.007, 2.007, -4.257], [-6.021, 8.028, -2.838], [-6.021, 12.041, -2.838], [-2.007, 4.014, -2.838], [-2.007, 8.028, -2.838], [-10.034, 12.041, -2.838], [2.007, 4.014, -2.838], [-4.014, 4.014, -1.419], [-4.014, 8.028, -1.419], [0.0, 0.0, -1.419], [0.0, 4.014, -1.419], [-8.028, 8.028, -1.419], [-8.028, 12.041, -1.419], [-4.014, 6.021, 0.0], [-4.014, 10.034, 0.0], [0.0, 2.007, 0.0], [0.0, 6.021, 0.0], [-8.028, 10.034, 0.0], [-8.028, 14.048, 0.0], [-2.007, 2.007, 1.419], [-2.007, 6.021, 1.419], [-10.034, 10.034, 1.419], [2.007, 2.007, 1.419], [-6.021, 6.021, 1.419], [-6.021, 10.034, 1.419], [-2.007, 4.014, 2.838], [-2.007, 8.028, 2.838], [-10.034, 12.041, 2.838], [2.007, 4.014, 2.838], [-6.021, 8.028, 2.838], [-6.021, 12.041, 2.838], [0.0, 0.0, 4.257], [0.0, 4.014, 4.257], [-8.028, 8.028, 4.257], [-8.028, 12.041, 4.257], [-4.014, 4.014, 4.257], [-4.014, 8.028, 4.257], [-0.026, 2.009, 5.674], [-0.014, 6.029, 5.695], [-8.027, 10.03, 5.672], [-8.041, 14.048, 5.67], [-3.998, 6.02, 5.696], [-3.987, 10.028, 5.684], [1.982, 2.029, 7.069], [-6.03, 14.018, 7.073], [-6.01, 10.025, 7.074], [-2.023, 2.03, 7.112], [-1.982, 10.001, 7.129], [-2.005, 6.057, 7.151], [-10.064, 12.039, 8.444], [-6.004, 8.026, 8.497], [1.964, 4.02, 8.522], [-1.991, 4.032, 8.559], [-6.022, 12.017, 8.513], [-1.979, 8.039, 8.643], [-0.011, 0.017, 9.859], [-8.083, 12.009, 9.859], [-7.996, 8.017, 9.907], [-0.01, 4.04, 10.004], [-4.066, 8.084, 9.998], [-3.931, 4.028, 10.061], [-8.031, 14.043, 11.251], [-8.096, 10.025, 11.317], [-0.027, 1.963, 11.353], [-4.027, 10.109, 11.434], [-3.98, 6.093, 11.439], [0.036, 6.005, 11.527], [-9.992, 13.812, 12.642], [-6.123, 10.538, 12.701], [-6.098, 13.506, 12.664], [-1.98, 6.876, 12.789], [-1.979, 9.502, 12.835], [2.068, 5.852, 12.971], [-3.93, 6.362, 14.786], [-1.088, 3.313, 14.922], [-3.63, 3.784, 14.884], [-7.23, 12.122, 14.771], [-9.832, 12.572, 14.795], [-4.186, 8.963, 14.804], [1.503, 3.185, 14.856], [-6.712, 9.55, 14.955], [-6.404, 7.036, 15.016], [-0.331, 0.857, 14.974], [-9.26, 10.109, 15.099], [-1.441, 5.791, 15.164], [-1.959, 2.4, 17.208], [-4.892, 5.405, 17.086], [-7.838, 8.483, 17.072], [-10.892, 11.507, 17.026], [-2.97, 7.414, 17.08], [-5.884, 10.49, 17.194], [-8.896, 13.445, 17.078], [0.051, 4.342, 17.109], [-3.387, 9.944, 17.122], [-6.363, 12.993, 17.106], [2.601, 3.901, 17.096], [-0.454, 6.891, 17.241], [-1.396, 5.925, 19.45], [-4.387, 8.939, 19.307], [-7.396, 11.977, 19.292], [1.617, 2.91, 19.285], [-6.425, 6.927, 19.31], [-9.431, 9.926, 19.341], [-0.413, 0.884, 19.291], [-3.436, 3.885, 19.407], [-6.916, 9.443, 19.314], [-9.923, 12.44, 19.257], [-0.9, 3.41, 19.344], [-3.911, 6.408, 19.293], [-4.876, 5.438, 21.528], [-7.906, 8.461, 21.504], [-10.942, 11.438, 21.427], [-1.9, 2.404, 21.52], [-5.908, 10.438, 21.47], [-8.953, 13.408, 21.478], [0.07, 4.4, 21.549], [-2.913, 7.426, 21.489], [-6.425, 12.942, 21.541], [2.596, 3.897, 21.467], [-0.396, 6.928, 21.66], [-3.389, 9.944, 21.482]]}, "structure_relaxed_in_r2scan": {"lattice_angstrom": [[4.014, 4.014, 0.0], [-12.041, 12.041, 0.0], [-4.405, 4.877, 37.898]], "species": ["Al", "Al", "Al", "Al", "Au", "Au", "Al", "Al", "Au", "Au", "Al", "Al", "Al", "Al", "Al", "Al", "Au", "Au", "Au", "Al", "Al", "Al", "Al", "Au", "Al", "Al", "Al", "Al", "Al", "Al", "As", "As", "As", "As", "As", "As", "Al", "Al", "Al", "Al", "Al", "Al", "As", "As", "As", "As", "As", "As", "Al", "Al", "Al", "Al", "Al", "Al", "As", "As", "As", "As", "As", "As", "Al", "Al", "Al", "Al", "Al", "Al", "As", "As", "As", "As", "As", "As", "Al", "Al", "Al", "Al", "Al", "Al", "As", "As", "As", "As", "As", "As", "Al", "Al", "Al", "Al", "Al", "Al", "As", "As", "As", "As", "As", "As", "Al", "Al", "Al", "Al", "Al", "Al", "As", "As", "As", "As", "As", "As", "Al", "Al", "Al", "Al", "Al", "Al", "As", "As", "As", "As", "As", "As", "Al", "Al", "Al", "Al", "Al", "Al", "Au", "Au", "Al", "Al", "Au", "Al", "Al", "Au", "Al", "Al", "Al", "Al", "Al", "Al", "Al", "Al", "Al", "Al", "Al", "Al", "Au", "Au", "Au", "Au", "Al", "Al", "Al", "Al", "Al", "Al", "Al", "Al", "Au", "Au", "Au", "Au", "Al", "Al", "Al", "Al", "Al", "Al", "Al", "Al", "Au", "Au", "Au", "Au"], "cartesian_positions_angstrom": [[-6.08, 9.989, -14.376], [-1.948, 2.072, -14.346], [0.066, 4.084, -14.248], [-4.07, 11.977, -14.272], [-2.474, 4.551, -14.3], [-5.538, 7.508, -14.338], [-3.008, 7.049, -14.236], [-0.984, 9.018, -14.229], [0.536, 1.521, -14.269], [-8.558, 10.521, -14.271], [-7.067, 15.056, -14.117], [-8.981, 13.042, -14.119], [-5.526, 13.374, -12.258], [1.515, 2.683, -12.252], [-1.379, 5.564, -12.217], [-2.62, 10.511, -12.239], [1.141, 5.22, -12.124], [-5.14, 10.836, -12.143], [-2.0, 8.038, -12.029], [-3.426, 3.744, -12.016], [-4.582, 8.298, -12.034], [-0.291, 0.626, -11.944], [-7.718, 11.417, -11.962], [-8.028, 14.046, -11.807], [-5.316, 5.994, -9.972], [-2.71, 6.023, -9.97], [2.127, 5.944, -9.928], [-6.265, 14.126, -9.886], [-6.15, 10.094, -9.95], [-9.816, 13.946, -9.891], [-1.969, 4.002, -8.592], [-6.061, 8.023, -8.607], [-2.009, 8.019, -8.582], [-6.045, 12.08, -8.493], [2.031, 3.951, -8.486], [-10.034, 12.03, -8.424], [0.004, 7.976, -7.154], [-4.022, 8.071, -7.158], [-0.009, 4.014, -7.1], [-8.018, 8.018, -7.106], [3.997, 4.022, -7.035], [-8.01, 12.02, -7.037], [-8.025, 10.008, -5.663], [-8.027, 14.042, -5.654], [-4.015, 6.019, -5.738], [-4.017, 10.037, -5.679], [-0.002, 2.023, -5.661], [0.002, 6.011, -5.676], [-6.021, 6.021, -4.257], [-6.021, 10.034, -4.257], [-2.007, 2.007, -4.257], [-2.007, 6.021, -4.257], [-10.034, 10.034, -4.257], [2.007, 2.007, -4.257], [-6.021, 8.028, -2.838], [-6.021, 12.041, -2.838], [-2.007, 4.014, -2.838], [-2.007, 8.028, -2.838], [-10.034, 12.041, -2.838], [2.007, 4.014, -2.838], [-4.014, 4.014, -1.419], [-4.014, 8.028, -1.419], [0.0, 0.0, -1.419], [0.0, 4.014, -1.419], [-8.028, 8.028, -1.419], [-8.028, 12.041, -1.419], [-4.014, 6.021, 0.0], [-4.014, 10.034, 0.0], [0.0, 2.007, 0.0], [0.0, 6.021, 0.0], [-8.028, 10.034, 0.0], [-8.028, 14.048, 0.0], [-2.007, 2.007, 1.419], [-2.007, 6.021, 1.419], [-10.034, 10.034, 1.419], [2.007, 2.007, 1.419], [-6.021, 6.021, 1.419], [-6.021, 10.034, 1.419], [-2.007, 4.014, 2.838], [-2.007, 8.028, 2.838], [-10.034, 12.041, 2.838], [2.007, 4.014, 2.838], [-6.021, 8.028, 2.838], [-6.021, 12.041, 2.838], [0.0, 0.0, 4.257], [0.0, 4.014, 4.257], [-8.028, 8.028, 4.257], [-8.028, 12.041, 4.257], [-4.014, 4.014, 4.257], [-4.014, 8.028, 4.257], [-0.027, 2.013, 5.67], [-0.024, 6.033, 5.688], [-8.025, 10.039, 5.666], [-8.038, 14.057, 5.669], [-4.013, 6.027, 5.7], [-3.994, 10.031, 5.685], [1.983, 2.048, 7.069], [-6.024, 14.074, 7.07], [-6.015, 10.037, 7.079], [-2.031, 2.053, 7.102], [-1.998, 10.026, 7.144], [-2.016, 6.07, 7.15], [-10.047, 12.084, 8.468], [-6.041, 8.054, 8.523], [1.95, 4.05, 8.498], [-2.013, 4.048, 8.549], [-6.019, 12.062, 8.47], [-1.994, 8.053, 8.634], [-0.034, 0.066, 9.844], [-8.026, 12.086, 9.858], [-8.059, 8.083, 9.924], [-0.022, 4.071, 9.983], [-4.077, 8.083, 9.995], [-3.952, 4.047, 10.063], [-8.024, 14.12, 11.253], [-8.143, 10.125, 11.316], [-0.035, 2.006, 11.338], [-4.047, 10.132, 11.402], [-4.021, 6.1, 11.449], [0.002, 6.024, 11.516], [-9.995, 13.799, 12.616], [-6.127, 10.185, 12.699], [-6.147, 14.348, 12.801], [-2.035, 6.895, 12.789], [-2.029, 9.504, 12.832], [2.054, 5.878, 12.932], [-3.88, 6.327, 14.906], [-1.052, 3.232, 14.964], [-3.581, 3.752, 14.904], [-7.235, 12.083, 14.769], [-9.891, 12.348, 14.673], [-4.17, 8.919, 14.906], [1.524, 2.972, 14.93], [-6.697, 9.485, 14.995], [-6.362, 6.957, 15.04], [-0.394, 0.726, 14.915], [-9.213, 9.9, 15.152], [-1.392, 5.742, 15.108], [-1.933, 2.307, 17.199], [-4.876, 5.355, 17.107], [-7.826, 8.427, 17.112], [-10.906, 11.418, 16.994], [-2.904, 7.384, 17.097], [-5.841, 10.438, 17.202], [-8.906, 13.35, 16.948], [0.081, 4.293, 17.097], [-3.354, 9.907, 17.165], [-6.384, 12.914, 17.132], [2.616, 3.825, 17.096], [-0.404, 6.84, 17.204], [-1.378, 5.87, 19.374], [-4.374, 8.905, 19.31], [-7.394, 11.927, 19.28], [1.618, 2.854, 19.257], [-6.391, 6.898, 19.315], [-9.409, 9.886, 19.296], [-0.393, 0.833, 19.253], [-3.417, 3.847, 19.348], [-6.888, 9.411, 19.308], [-9.916, 12.39, 19.194], [-0.901, 3.36, 19.309], [-3.88, 6.373, 19.282], [-4.874, 5.392, 21.482], [-7.893, 8.416, 21.461], [-10.926, 11.412, 21.385], [-1.897, 2.358, 21.468], [-5.886, 10.414, 21.446], [-8.935, 13.381, 21.398], [0.093, 4.368, 21.48], [-2.896, 7.394, 21.464], [-6.409, 12.924, 21.482], [2.615, 3.852, 21.419], [-0.391, 6.888, 21.56], [-3.374, 9.916, 21.457]]}}], "notes_on_the_results": {"notes": ["the search could add or remove atoms at the chemical potentials given, as if from a reservoir, and the interface energy includes what that gained; had the two crystals been their only source, with pure elements left over, the same cells would give 1.27 J/m², or less if those elements reacted in turn"]}, "run_times": ["structure search with the learned potential PET-MAD, 5 runs (118 to 182 atoms): 560 to 881 s each on 16 vCPUs (AMD EPYC).", "r²SCAN relaxation in our DFT code, 4 runs (118 to 182 atoms): 111 to 358 s each on 16 vCPUs (AMD EPYC, Intel Xeon).", "r²SCAN single point in our DFT code (182 atoms): 624 s on 16 vCPUs (AMD EPYC).", "r²SCAN single point in our DFT code, 3 runs (118 to 174 atoms): 124 to 179 s each on 16 vCPUs (AMD EPYC)."]}